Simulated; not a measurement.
{"formula": "CsGdCdSe3", "space_group": "Cmcm", "property": "relaxed structure and ground state", "method": {"name": "AM05", "program": "VASP 6.6.1", "in_general": "The crystal is relaxed with density functional theory in VASP, a plane-wave PAW code, using AM05, a GGA functional, with spin. DFT starts from a learned potential's guess (PET-MAD or PET-OMat) where that lies near the starting structure, and from the starting structure too where the guess goes far. A few collinear magnetic orders are tried wherever a moment survives, and the relaxation keeps the starting symmetry unless such an order lowers it. All this is at 0 K, for perfectly ordered crystals, without zero-point energy, spin–orbit coupling, a Hubbard U or long-range dispersion forces. VASP gives the energies, forces and stresses, and our own optimiser moves the atoms and the cell, with the stress corrected for the finite cutoff."}, "values": {"volume_Å3_per_atom": 32.02, "density_g_per_cm3": 5.53, "formation_energy_eV_per_atom": -1.366, "band_gap_eV": 1.43, "least_direct_gap_eV": 1.43, "magnetic_order": "antiferromagnetic", "net_spin_moment_μB_per_formula_unit": 0.0, "largest_atomic_spin_moment_μB": 6.88}, "structure": {"cell": {"a": 4.285, "b": 16.155, "c": 11.104}, "sites": [["Cs", "4c", 0, 0.2543, 0.25], ["Gd", "4a", 0, 0, 0], ["Cd", "4c", 0, 0.5362, 0.25], ["Se", "4c", 0, 0.9379, 0.25], ["Se", "8f", 0, 0.383, 0.5486]], "relaxed_in": "AM05", "starting_structure": "a measured one from the Crystallography Open Database", "before_relaxation": {"space_group": "Cmcm", "cell": {"a": 4.278, "b": 15.832, "c": 11.155}, "sites": [["Cs", "4c", 0, 0.2577, 0.25], ["Gd", "4a", 0, 0, 0], ["Cd", "4c", 0, 0.5417, 0.25], ["Se", "4c", 0, 0.9404, 0.25], ["Se", "8f", 0, 0.3786, 0.5471]]}}, "measured": ["Measured at 153 K: a = 4.278 Å, b = 15.832 Å and c = 11.155 Å (Mitchell et al., Inorganic Chemistry, 2003; COD 4313792). The relaxed volume is 1.7% larger. In the measured cell, the relaxed fractional coordinates put every atom within 0.09 Å of its measured place."], "notes_on_the_results": {"notes": ["Relaxed CsGdCdSe₃: space group Cmcm, 12 atoms in the primitive cell, 32.02 Å³ per atom, 5.53 g/cm³", "Neighbours: Cs has 8 Se (2 at 3.66, 4 at 3.81 and 2 at 3.91 Å). Gd has 6 Se (4 at 2.91 and 2 at 2.95 Å) [GdSe₆ octahedron, angles 85 to 95°]. Cd has 4 Se (2 at 2.59 and 2 at 2.67 Å) [CdSe₄ tetrahedron, angles 107 to 119°]. Se1 has 2 Cd at 2.67 Å (107° apart), 2 Gd at 2.95 Å and 2 Cs at 3.66 Å. Se2 has 1 Cd at 2.59 Å, 2 Gd at 2.91 Å and 3 Cs (2 at 3.81 and 1 at 3.91 Å). The shortest Gd–Cd distance is 3.56 Å.", "Formation energy: −1.366 eV per atom, from bcc Cs (space group Im-3m), hcp Gd (space group P6_3/mmc, antiferromagnetic in AM05, unlike the real metal), hcp Cd (space group P6_3/mmc) and trigonal Se (space group P3_121).", "Magnetism: antiferromagnetic, with no net moment. Spins are opposed in all of the Gd–Gd pairs at 4.28 Å and in all at 5.55 Å. The spins form alternating (112) layers, 3.3 Å apart. The pairs that Se bridges at over 140° are Gd–Se–Gd at 5.55 Å (140°), all opposed. The moments within atomic spheres, whose radii are about 0.4 of each atom's shortest bond and so grow with it, are Gd ±6.88 μB.", "This is the lowest state found from nine collinear starts. On the structure relaxed from parallel spins, rougher runs with fewer k-points give the states these energies in meV per Gd, by the share of Gd–Gd pairs that are opposed: all at 4.28 Å, half at 5.55 Å and half at 8.36 Å, −5.9; this order (all at 4.28 Å, all at 5.55 Å and half at 8.36 Å), −5.5; all at 4.28 Å, none at 5.55 Å and half at 8.36 Å, −4.1; none at 4.28 Å, all at 5.55 Å and none at 8.36 Å, −1.6; parallel, 0. With the full k-points, and relaxed only where that promised a gain, this state lies 5.0 meV per Gd below parallel spins. This order promised next to none, so its structure is the one to which the parallel start relaxed. The order that is lowest in the list ends 0.6 meV per Gd above this one. The list leaves out further states, from −1.6 up.", "Band gap (AM05): 1.43 eV, direct. That is in the zone of the magnetic cell, which is twice as large as the crystal's primitive cell and folds its bands."]}, "run_times": {"this_calculation": ["VASP, AM05 single point, 7 runs (12 atoms, spin-polarised): from 65 s (16 k-points, light settings) to 4.4 min (80 k-points) on 16 vCPUs, summing to 14 min.", "VASP, AM05 single point, 10 runs (24 atoms, spin-polarised): from 93 s (8 k-points, light settings) to 12 min (32 k-points) on 32 vCPUs, summing to 44 min.", "The learned potential PET-OMat, finite-difference Hessian to precondition DFT's relaxation (12 atoms): 9 s on 4 vCPUs (Intel Xeon).", "VASP, AM05 relaxation (12 atoms, 20 k-points, spin-polarised, 3 steps): 5.5 min on 16 vCPUs (AMD EPYC).", "VASP, AM05 single point with band energies (24 atoms, 40 k-points, bands at 103 k-points, spin-polarised): 52 min on 32 vCPUs (AMD EPYC).", "Together these used 56 vCPU-hours."]}}